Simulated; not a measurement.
{"formula": "PrRh2Ge2", "space_group": "I4/mmm", "property": "phonon spectrum", "method": {"name": "harmonic phonons by finite displacements in r²SCAN", "program": "Our DFT code for the forces and phonopy 4.13 for the interpolation, with our own scripts for the force constants and sums", "known_error": "In our tests on crystals that r²SCAN makes metals without moments, the entropy at 298 K was typically 2% from the measured one and at worst 13% too low (13 crystals), the highest optical frequency at Γ, without any longitudinal shift, typically 4% and at worst 14% (14), and the zone's boundary wasn't tested."}, "notes": ["The force constants are from frozen waves at 10 distinct wavevectors, on a superlattice that is at least 11 Å across.", "The electrons are smeared by 0.15 eV, which weakens any anomaly that comes from the Fermi surface.", "The sums over the modes are given whether or not the crystal survives to each temperature, and leave out anharmonicity, thermal expansion and the electrons' part.", "The sums also lack the part of the 4f electrons that are held in the core.", "The k-points can move a metal's low modes far: in our tests a denser mesh raised one by half in one metal, and made a large imaginary one real in another.", "An instability that the Fermi surface causes between the calculated wavevectors could be missed, as could a weak one to a uniform strain.", "The Debye temperature is that of a Debye spectrum with the same mean frequency, and can lie far from the usual one, which rests on the sound waves.", "The dispersion's lines are in the reciprocal axes of the conventional cell, and run from Γ up to the wave that doubles the primitive cell. A point with * is interpolated, which is least sure for the lowest branches, and can make a real mode imaginary.", "Wavevectors q are in the reciprocal axes of the conventional cell.", "Our tests of these vibrations against measurement had no crystal with a partly filled 4f shell in the core.", "The remaining notes are on the crystal's structure and ground state.", "Pr is calculated as trivalent, with its 4f electrons held in the core, so their moment and levels are left out. Its PAW file is pslibrary's, regenerated with an added f projector that was set by agreement with VASP."], "caution": "The crystal's structure or ground state is in some doubt; see the notes after the results.", "structure": {"cell": {"a": 4.165, "c": 10.539}, "sites": [["Pr", "2a", 0, 0, 0], ["Rh", "4d", 0, 0.5, 0.25], ["Ge", "4e", 0, 0, 0.3739]], "relaxed_in": "r²SCAN", "starting_structure": "a measured one from the Crystallography Open Database"}, "values": {"has_imaginary_modes": false, "highest_frequency_cm-1": 255, "optical_frequencies_at_gamma_cm-1": [108, 108, 122, 140, 145, 145, 216, 230, 230, 235, 251, 251], "frequencies_at_zone_boundary_cm-1": {"q = (0, 0, 1)": [75, 75, 90, 90, 94, 110, 146, 146, 155, 200, 204, 225, 225, 252, 252], "q = (1/2, 1/2, 0)": [78, 87, 100, 106, 107, 116, 139, 157, 158, 224, 224, 226, 226, 247, 255], "q = (1/2, 0, 1/2)": [89, 93, 104, 105, 114, 122, 130, 151, 160, 218, 226, 228, 235, 236, 237]}, "dispersion_cm-1": {"(ζ, 0, 0)": {"ζ = 0": [0, 0, 0, 108, 108, 122, 140, 145, 145, 216, 230, 230, 235, 251, 251], "ζ = 1/4*": [57, 59, 92, 110, 112, 115, 139, 144, 155, 215, 222, 231, 233, 246, 247], "ζ = 1/2": [88, 93, 102, 105, 119, 119, 129, 151, 161, 218, 225, 227, 236, 236, 237], "ζ = 3/4*": [78, 80, 90, 98, 113, 123, 137, 150, 151, 203, 214, 229, 230, 245, 246], "ζ = 1": [75, 75, 90, 90, 94, 110, 146, 146, 155, 200, 204, 225, 225, 252, 252]}, "(ζ, ζ, 0)": {"ζ = 0": [0, 0, 0, 108, 108, 122, 140, 145, 145, 216, 230, 230, 235, 251, 251], "ζ = 1/8*": [36, 42, 71, 110, 114, 115, 140, 146, 150, 214, 227, 230, 233, 246, 252], "ζ = 1/4": [67, 77, 102, 112, 114, 123, 136, 143, 160, 215, 216, 229, 234, 241, 252], "ζ = 3/8*": [84, 86, 102, 105, 109, 119, 139, 151, 162, 220, 221, 225, 228, 249, 251], "ζ = 1/2": [78, 87, 100, 106, 107, 116, 139, 157, 158, 224, 224, 226, 226, 247, 255]}, "(0, 0, ζ)": {"ζ = 0": [0, 0, 0, 108, 108, 122, 140, 145, 145, 216, 230, 230, 235, 251, 251], "ζ = 1/4*": [24, 24, 35, 107, 107, 121, 141, 146, 146, 214, 229, 229, 232, 252, 252], "ζ = 1/2": [46, 46, 67, 103, 103, 115, 146, 147, 147, 208, 223, 228, 228, 252, 252], "ζ = 3/4*": [65, 65, 89, 96, 96, 110, 146, 146, 152, 201, 211, 226, 226, 252, 252], "ζ = 1": [75, 75, 90, 90, 94, 110, 146, 146, 155, 200, 204, 225, 225, 252, 252]}}, "density_of_states": {"bin_width_cm-1": 20, "percent_of_modes": [0, 0, 1, 4, 14, 17, 6, 16, 1, 0, 9, 20, 11]}, "mean_frequency_cm-1": 161, "mean_frequency_by_element_cm-1": {"Pr": 103, "Rh": 163, "Ge": 187}, "debye_temperature_of_the_mean_frequency_K": 309, "widest_gap_cm-1": 35, "branch_groups": [{"branches": 9, "range_cm-1": [0, 165], "kinetic_energy_percent": {"Rh": 43, "Pr": 33, "Ge": 24}}, {"branches": 6, "range_cm-1": [200, 255], "kinetic_energy_percent": {"Ge": 64, "Rh": 35}}], "zero_point_energy_meV_per_atom": 29.9, "vibrational_free_energy_meV_per_atom": {"50 K": 30, "100 K": 26, "200 K": 7, "298 K": -24, "600 K": -159, "1000 K": -399}, "vibrational_entropy_J_per_K_mol_atoms": {"50 K": 3.2, "100 K": 11.3, "200 K": 24.9, "298 K": 34.0, "600 K": 50.9, "1000 K": 63.6}, "isochoric_heat_capacity_J_per_K_mol_atoms": {"50 K": 7.3, "100 K": 16.2, "200 K": 22.1, "298 K": 23.6, "600 K": 24.6, "1000 K": 24.8}, "isochoric_specific_heat_at_298_K_J_per_g_K": 0.24, "mean_on_site_force_constant_N_per_m": {"Pr": 94, "Rh": 183, "Ge": 164}, "rms_displacement_along_one_axis_at_298_K_Å": {"Pr": 0.077, "Rh": 0.068, "Ge": 0.072}, "rms_displacement_along_one_axis_at_0_K_Å": {"Pr": 0.035, "Rh": 0.034, "Ge": 0.038}, "rms_displacement_by_axis_at_298_K_Å": {"Pr": {"c": 0.082, "perpendicular to c": 0.075}, "Rh": {"c": 0.077, "perpendicular to c": 0.063}, "Ge": {"c": 0.075, "perpendicular to c": 0.07}}}, "ground_state": {"method": "r²SCAN", "program": "our DFT code", "energy_above_hull_meV_per_atom": 0, "magnetic_order_without_4f_moments": "none"}, "notes_on_the_results": {"notes": ["The zone's boundary is listed only where a wave doubles the cell. The softest mode there has 65% of its kinetic energy on Rh and 35% on Ge, and moves the atoms mostly perpendicular to c. Rh moves furthest.", "The remaining notes are on the crystal's structure and ground state.", "Learned potentials relaxed some other structures of this formula and put them higher, and DFT didn't calculate them, so one may still be lower."]}, "run_times": {"this_property": ["Our DFT code, r²SCAN single point (5 atoms, 1,152 k-points): 19 s on 4 vCPUs (Intel Xeon).", "Our DFT code, r²SCAN single point, 35 runs: from 17 s (5 atoms, 1,152 k-points) to 2.3 min (20 atoms, 288 k-points) on 16 vCPUs, summing to 41 min.", "phonopy, phonon spectrum and thermal properties from given force constants (5 atoms): 1 s on 4 vCPUs (AMD EPYC).", "phonopy, phonon density of states from given force constants (5 atoms): 2 s on 4 vCPUs (AMD EPYC).", "phonopy, phonon dispersion from given force constants (5 atoms): 2 s on 4 vCPUs (AMD EPYC).", "Together these used 11 vCPU-hours."]}}